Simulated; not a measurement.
{"formula": "Cs3IF2", "space_group": "Immm", "property": "electric field gradients and quadrupole couplings", "method": {"name": "r²SCAN+rVV10", "program": "dft", "known_error": "In our tests on 74 crystals, 83 quadrupole couplings of various elements lay typically 10% from the measured ones, and within 25% four times in five, though small ones can be far off."}, "notes": ["The gradients are for atoms at rest. Vzz is the tensor's principal value of largest size. A coupling is the size of eQVzz/h, for the isotope's tabulated quadrupole moment Q (Stone, IAEA, INDC(NDS)-0833, 2021). A site's number counts its element's sites in the structure's order.", "Spin–orbit coupling is left out, which can move the gradients at and beside I. In our tests it moved some heavy elements' by next to nothing, and Bi's in Bi₂Se₃ by over half.", "The remaining notes are on the crystal's structure and ground state.", "The gap of a halide in r²SCAN+rVV10 is typically 25 to 35% too narrow, by our tests.", "With spin–orbit coupling a gap in r²SCAN+rVV10 is usually too narrow, so it needn't be nearer the real one than the gap without."], "values": {"sites": {"Cs1": {"Vzz_1e21_V_per_m2": -15.2, "asymmetry": 0.07, "isotope": "133Cs", "quadrupole_coupling_size_MHz": 1.26, "highest_NQR_line_MHz": 0.27}, "Cs2": {"Vzz_1e21_V_per_m2": 10.2, "asymmetry": 0.26, "isotope": "133Cs", "quadrupole_coupling_size_MHz": 0.844, "highest_NQR_line_MHz": 0.18}, "I": {"Vzz_1e21_V_per_m2": 1.18, "asymmetry": 0.65, "Vzz_axis": "along b", "isotope": "127I", "quadrupole_coupling_size_MHz": 19.6, "highest_NQR_line_MHz": 5.5}, "F": {"Vzz_1e21_V_per_m2": -0.29, "asymmetry": 0.57}}}, "structure": {"cell": {"a": 5.105, "b": 5.873, "c": 14.582}, "sites": [["Cs", "2a", 0, 0, 0], ["Cs", "4j", 0.5, 0, 0.284], ["I", "2c", 0.5, 0.5, 0], ["F", "4i", 0, 0, 0.1936]], "relaxed_in": "r²SCAN+rVV10", "starting_structure": "a calculated one from the Alexandria database"}, "ground_state": {"method": "r²SCAN+rVV10", "program": "dft", "energy_above_hull_meV_per_atom": 24, "magnetic_order": "none"}, "notes_on_the_results": {"notes": ["By Löwdin's projections, I's p orbital along the axis of Vzz holds 1.78 electrons, and the two across it 1.78 each on average. These counts move charge from anions to cations, so they compare only between sites with like neighbours, and to about 0.03 electron. In our tests an imbalance of under 0.2 electron followed the gradient poorly."]}, "run_times": {"this_property": ["r²SCAN+rVV10 single point with electric field gradients (6 atoms, 200 k-points): 21 s on 4 vCPUs (Intel Xeon).", "r²SCAN+rVV10 single point (6 atoms, 200 k-points): 24 s on 4 vCPUs (Intel Xeon).", "Together these used 3.0 vCPU-minutes."]}}